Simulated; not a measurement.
{"formula": "CaO2", "space_group": "Cmcm", "property": "relaxed structure and formation energy", "method": {"name": "r²SCAN", "program": "dft", "known_error": "On oxides and halides in our tests, it missed measured formation enthalpies by 0.07 eV per atom and volumes by 1% on average. Its competing phases and elements may have used any of our builds. Put on one zero, their energies agreed within 0.13 meV per atom in nine of ten, but about one magnetic run in fifty ended in another state."}, "notes": ["A learned potential took the relaxation's first steps, and DFT finished it. No distortion of lower symmetry was looked for, except any that an order of spins or orbitals brings, so the crystal may be unstable against one.", "The hull is built from a list of measured and predicted phases of these elements, in the same method. Most of those were relaxed by a learned potential and then loosely by DFT, which in a few left the potential's cell as it was.", "The formation energy is relative to fcc Ca and O₂ molecules.", "The gap in r²SCAN is typically 20 to 30% too narrow, by our tests."], "values": {"formation_energy_eV_per_atom": -2.093, "energy_above_hull_meV_per_atom": 68, "cohesive_energy_eV_per_atom": 4.68, "band_gap_eV": 2.91, "gap_is_direct": false, "least_direct_gap_eV": 3.45, "density_g_per_cm3": 2.85, "volume_Å3_per_atom": 13.98, "magnetic_order": "none", "dimensions_of_bonding": 3, "is_polar": false, "nearest_neighbours_Å": {"O–O": 1.5, "Ca–O": 2.37}, "neighbours": {"Ca": "8 O (2 at 2.37, 2 at 2.39 and 4 at 2.40 Å)", "O": "1 O at 1.50 Å and 4 Ca (1 at 2.37, 1 at 2.39 and 2 at 2.40 Å)"}, "shortest_distances_of_other_pairs_Å": {"Ca–Ca": 3.32}, "lowest_mixture_of_other_formulas": [{"formula": "CaO", "space_group": "Fm-3m", "share_of_atoms": 0.667, "formation_energy_eV_per_atom": -3.219, "structure_is_from": "the Materials Project"}, {"formula": "O2", "space_group": "C2/m", "share_of_atoms": 0.333, "formation_energy_eV_per_atom": -0.028, "structure_is_from": "the Materials Project"}], "energy_above_that_mixture_meV_per_atom": 63}, "measured": ["Measured on CaO2 (I4/mmm): density 3.23 g/cm³.", "Measured on CaO2 (I4/mmm): formation enthalpy -157.5 kcal/mol, or -2.277 eV/atom.", "Measured on CaO2 (C11, I4/mmm): formation enthalpy -652.7 kJ/mol (298.15 K).", "Measured on CaO2 (I4/mmm): formation enthalpy -661 kJ/mol (298 K)."], "structure": {"cell": {"a": 4.482, "b": 8.211, "c": 4.558}, "sites": [["Ca", "4c", 0, 0.1474, 0.25], ["O", "8g", 0.1673, 0.8715, 0.25]], "relaxed_in": "r²SCAN", "before_relaxation": {"source": "a guess, made by putting other elements into another crystal's structure, and relaxing or resizing it with learned potentials", "space_group": "Cmcm", "cell": {"a": 4.517, "b": 8.233, "c": 4.545}, "sites": [["Ca", "4c", 0, 0.1468, 0.25], ["O", "8g", 0.1668, 0.8707, 0.25]]}}, "notes_on_the_results": {"notes": ["Through its 8 O, Ca shares faces with 2 Ca, edges with 6 Ca, and corners with 4 Ca.", "The crystal lies 68 meV per atom above another structure of this formula, one from OQMD in space group C2/c. That structure has a formation energy of −2.161 eV per atom and 12.3 Å³ per atom, and is listed with 6 atoms in its primitive cell. On its own mesh of k-points, that structure's gap is 3.7 eV in r²SCAN.", "Another structure of this formula, one from the Materials Project in space group I4/mmm, lies 12 meV per atom above the crystal.", "No moments survive from a start with parallel spins.", "The band gap is indirect, from the zone-boundary point k = (0, 0, 0.5) to a point near k = (0.5, 0, 0). The least direct gap lies at a point near k = (0.5, 0, 0). Here k is in the reciprocal axes of the conventional cell."]}, "run_times": {"relaxation_and_ground_state": ["The learned potential PET-MAD, first guess at the structure, which DFT may not use (6 atoms): 16 s on 4 vCPUs (AMD EPYC).", "r²SCAN single point, 2 runs (6 atoms): 7 s (5×5×5 k-mesh, spin-polarised) and 9 s (480 k-points) on 4 vCPUs (AMD EPYC).", "r²SCAN relaxation (6 atoms, 5×5×5 k-mesh, 6 steps): 8 s on 4 vCPUs (AMD EPYC).", "r²SCAN single point with band energies, 3 runs (6 atoms, 5×5×5 k-mesh): from 5 s (bands at 21 k-points) to 8 s (bands at 134 k-points) on 4 vCPUs (AMD EPYC), summing to 19 s.", "Together these used 3.9 vCPU-minutes."]}}